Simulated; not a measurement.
{"formula": "Ra2CuWO6", "space_group": "I4/mmm", "property": "magnetic ordering temperature, exchange couplings and magnons", "method": {"name": "r²SCAN+U (U = 3 eV on Cu and 3 eV on W) fit to collinear orders' energies, with a classical Monte Carlo", "program": "The DFT code and UppASD 6.0.2", "known_error": "Our tests had too few crystals with such spins to give its error."}, "notes": ["The couplings are from the energies of collinear orders, with the relaxed crystal held. 14 runs were made, in cells of up to 40 atoms. The k-meshes have 16 to 36 points.", "Without a U, this fit gave KCuF₃ five times its measured temperature, so with spins on Cu its temperatures may be far too high.", "The Curie–Weiss temperature is much rougher than an ordering temperature, and can have the wrong sign where couplings compete.", "A coupling's neighbours are the number of such pairs that an atom of its first site has, on average.", "With the same couplings, quantum spins S would have mean-field and Curie–Weiss temperatures (S + 1)/S times as large as these classical ones.", "With a U the couplings and magnons may still be too strong. Classical spins order too low, which can hide that in the temperature.", "The values leave out spin–orbit coupling.", "The remaining notes are on the crystal's structure and ground state.", "Nearly all the compounds of Ra from which the hull is built are copies of like elements' compounds, so a missing competing phase is likelier than usual.", "In our tests on ten oxides and oxychlorides of divalent Cu, the gap in r²SCAN with a U missed measured ones by 0.4 eV on average, and was from 1.0 too narrow to 0.4 too wide.", "r²SCAN+U can choose the wrong magnetic order, or give one to a crystal that really has none."], "caution": "Some of these results are doubtful; see the notes after them.", "values": {"neel_temperature_K": 41, "mean_field_temperature_K": 87, "curie_weiss_temperature_K": -87, "model_keeps_the_order": true, "magnon_bandwidth_meV": 45, "fastest_magnon_speed_km_per_s": 38, "mean_spins_with_what_they_induce_μB": {"Cu": 1.0}, "chief_couplings": [{"pair": "Cu–Cu", "distance_Å": 7.92, "neighbours": 4, "spins": "opposed", "J_meV": -5.6}]}, "structure": {"cell": {"a": 5.6, "c": 9.065}, "sites": [["Ra", "4d", 0, 0.5, 0.25], ["Cu", "2a", 0, 0, 0], ["W", "2b", 0, 0, 0.5], ["O", "4e", 0, 0, 0.2892], ["O", "8h", 0.2545, 0.2545, 0]], "relaxed_in": "r²SCAN+U (U = 3 eV on Cu and 3 eV on W)", "starting_structure": "a guess, made by putting other elements into another crystal's structure, with its cell estimated from like compounds, by learned potentials and a fit to DFT's volumes"}, "ground_state": {"method": "r²SCAN+U", "program": "dft", "energy_above_hull_meV_per_atom": 21, "magnetic_order": "antiferromagnetic"}, "notes_on_the_results": {"notes": ["They are fitted to E = −Σ J e·e over pairs of unit vectors, so a positive J favours parallel spins. There are 4 couplings, out to 9.1 Å, which take in those of longer bonds. Of the couplings, 3 are too small to tell from none, and taken as none. The fit misses the energies by 0.15 meV per spin, where those energies span 23 meV per spin.", "All of one atom's couplings add up to: Cu +22.4 meV. In such a sum each counts as positive where it favours this order. In the model, parallel spins lie 22 meV per spin above this order, with the structure held.", "In the model this order is stable against every small turn, so no spiral, canting or other order lies lower.", "In one direction its order has next to no stiffness, since its layers or chains are hardly coupled or since couplings cancel, and a lone layer or chain of such spins never quite orders. So the Monte Carlo's figure is only an estimate: the temperature at which the order spreads across the finite sample that was simulated, or across one of its layers. Whether and where the real crystal orders would depend on its anisotropy and on quantum fluctuations, which are left out.", "The magnons are from linear spin-wave theory without anisotropy. The long waves' speed in the slowest direction couldn't be settled."]}, "run_times": {"this_property": ["r²SCAN+U single point, 10 runs (spin-polarised): from 60 s (20 atoms, 36 k-points) to 3.1 min (40 atoms, 16 k-points) on 4 vCPUs (Intel Xeon), summing to 17 min.", "r²SCAN+U single point, 4 runs (40 atoms, 16 k-points, spin-polarised): 46 s to 3.6 min each on 16 vCPUs (Intel Xeon), summing to 6.3 min.", "UppASD, classical Heisenberg Monte Carlo temperature scan with the model's ground state and spin waves (2 spins and 4 couplings per cell, supercells of some thousands of spins): 20 s on 16 vCPUs (AMD EPYC).", "Together these used 2.9 vCPU-hours."]}}